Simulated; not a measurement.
{"formula": "CrNi9Ge2", "space_group": "P4/mmm", "property": "plasma frequency and Fermi velocity", "method": {"name": "r²SCAN", "program": "The DFT code and BoltzTraP2 26.3.1", "known_error": "In our tests on 28 metals, its plasma frequencies missed the measured ones by 13% in the median and were mostly too high, most of all in the magnets Fe and FeSn, at 1.7 and 2.6 times the measured."}, "notes": ["BoltzTraP2 interpolated the bands from 980 irreducible k-points. The sums over the Fermi surface are at 300 K, without spin–orbit coupling. The plasma frequency is Drude's, unscreened. All electrons are taken to have one mean free path λ, which isn't calculated. Correlations that make electrons heavier are left out.", "These are the figures of the magnetic order that is given, and can change much with that order.", "The remaining notes are on the crystal's structure and ground state.", "r²SCAN puts the magnetic metals Cr, Fe and Co too low in energy beside many of their compounds, so one that has been made can seem unstable, most of all where that element is among its competing phases.", "r²SCAN can give a metal moments that are too large, or that the real one lacks, and can choose the wrong order."], "caution": "The crystal's structure or ground state is in some doubt; see the notes after the results.", "structure": {"cell": {"a": 3.53, "c": 10.579}, "sites": [["Cr", "1a", 0, 0, 0], ["Ni", "1c", 0.5, 0.5, 0], ["Ni", "2e", 0, 0.5, 0.5], ["Ni", "2h", 0.5, 0.5, 0.3335], ["Ni", "4i", 0, 0.5, 0.1653], ["Ge", "2g", 0, 0, 0.333]], "relaxed_in": "r²SCAN", "starting_structure": "a calculated one from the Alexandria database"}, "values": {"plasma_frequency_eV": 2.17, "rms_fermi_velocity_1e5_m_per_s": 1.76, "resistivity_times_mean_free_path_1e-16_ohm_m2": 21.2, "lowest_plasma_frequency_eV": 1.87, "highest_plasma_frequency_eV": 2.31, "resistivity_times_mean_free_path_along_best_axis_1e-16_ohm_m2": 18.7, "resistivity_times_mean_free_path_along_worst_axis_1e-16_ohm_m2": 28.7, "spin_polarisation_of_current_percent": 19}, "ground_state": {"method": "r²SCAN", "program": "dft", "energy_above_hull_meV_per_atom": 18, "magnetic_order": "ferromagnetic", "kind_of_order_is_decided_in_this_method": false}, "notes_on_the_results": {"notes": ["The plasma frequency is 2.31 eV in the ab plane and 1.87 along c, with a root mean square of 2.17.", "The resistivity times λ is 18.7 × 10⁻¹⁶ Ω m² in the ab plane and 28.7 along c, with a harmonic mean of 21.2.", "The mean plasma frequency is 1.68 eV for the majority spin and 1.38 eV for the minority spin, which add in squares. In these sums the two spins have 0.46 and 0.18 states per eV and atom, with root-mean-square velocities of 1.61 and 2.10 × 10⁵ m/s. With one relaxation time, the current's spin polarisation is 19%, in favour of the majority spin.", "The remaining notes are on the crystal's structure and ground state.", "The magnetic order is undecided, since the lowest states are too close to rank with confidence."]}, "run_times": {"this_property": ["r²SCAN single point with band energies, 9 runs (12 atoms, 784 k-points, spin-polarised): from 21 s (bands at 72 k-points) to 55 s (bands at 320 k-points) on 16 vCPUs, summing to 5.6 min.", "BoltzTraP2, band interpolation and Boltzmann transport, 4 runs (12 atoms, 26 bands): from 6 s (72 irreducible k-points) to 12 s (980 irreducible k-points) on 4 vCPUs (AMD EPYC), summing to 32 s.", "Together these used 91 vCPU-minutes."]}}